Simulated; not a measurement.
{"formula": "Al2SbAs", "space_group": "P-4m2", "property": "surface energy and band edges", "of": {"face": "(0 0 1)", "terminations": ["Al, with As at 1.37 Å beneath it as cut", "Sb, with Al at 1.59 Å beneath it as cut"]}, "method": {"name": "r²SCAN+rVV10 on a slab", "program": "dft"}, "notes": ["The cut breaks 11.5 Al–Sb (2.63 Å) bonds per nm², for the two new faces together.", "The slab's two sides differ, so its energy and stress are their means, and any pair of numbers is in the order of the terminations.", "The slab is bare and stoichiometric. A learned potential (PET-OMat) chose its cut.", "The values leave out spin–orbit coupling.", "The remaining notes are on the crystal's structure and ground state.", "Without spin–orbit coupling, a narrow gap in r²SCAN+rVV10 of a compound of Sb, Te, Hg or Tl can be too wide as well as too narrow.", "With spin–orbit coupling a gap in r²SCAN+rVV10 is usually too narrow, so it needn't be nearer the real one than the gap without."], "caution": "Some of these results are doubtful; see the notes after them.", "values": {"mean_surface_energy_J_per_m2": null, "ionisation_energy_eV": null, "electron_affinity_eV": null}, "structure": {"cell": {"a": 4.177, "c": 5.92}, "sites": [["Al", "2g", 0, 0.5, 0.2692], ["Sb", "1a", 0, 0, 0], ["As", "1c", 0.5, 0.5, 0.5]], "relaxed_in": "r²SCAN+rVV10", "starting_structure": "an ordered model of a disordered alloy, made by putting other elements into a structure from the Materials Project or the Crystallography Open Database and relaxing it with the learned potential PET-OMat", "slab": {"atoms": 32, "thickness_A": 23.7, "surface_cell": {"a": 4.18, "b": 8.35, "gamma": 90.0}}}, "ground_state": {"method": "r²SCAN+rVV10", "program": "dft", "energy_above_hull_meV_per_atom": 37, "magnetic_order": "none"}, "notes_on_the_results": {"notes": ["As cut, the slab has an electric field inside, from a polar cut or from charge that passes between its sides, and it wasn't relaxed. Another termination of this face needn't have one. Such a field tilts a slab's levels, and makes its energy depend on its thickness. So its figures are unreliable, and none is given as a value."], "on_the_method": {"known_error": "None applies, since it gives no value."}}, "run_times": {"this_property": ["The learned potential PET-OMat, first guess at the structure, which DFT may not use (4 atoms): 8 s on 4 vCPUs (Intel Xeon).", "The learned potential PET-OMat, screening and relaxations of candidate slabs, 3 runs (at most 128 atoms): from 27 s (1 face) to 2.4 min (12 faces) on 16 vCPUs (Intel Xeon), summing to 3.4 min.", "r²SCAN+rVV10 relaxation in a fixed cell, 6 runs (cell with vacuum): from 11 s (16 atoms, 12 k-points, 4 steps) to 29 s (40 atoms, 12 k-points, 4 steps) on 16 vCPUs, summing to 2.0 min.", "r²SCAN+rVV10 single point, 13 runs: from 8 s (8 atoms, 1,100 k-points) to 56 s (32 atoms, 100 k-points, cell with vacuum) on 16 vCPUs (AMD EPYC), summing to 3.9 min.", "r²SCAN+rVV10 single point, 9 runs: from 5 s (4 atoms, 120 k-points) to 29 s (28 atoms, 6 k-points, cell with vacuum) on 4 vCPUs (AMD EPYC), summing to 1.8 min.", "r²SCAN+rVV10 single point with band energies, 3 runs (cell with vacuum): from 32 s (32 atoms, 25 k-points, bands at 24 k-points) to 52 s (40 atoms, 20 k-points, bands at 22 k-points) on 16 vCPUs (AMD EPYC), summing to 1.9 min.", "r²SCAN+rVV10 single point with band energies, 2 runs (4 atoms, bands at 1 k-point): 5 s (64 k-points) and 6 s (245 k-points) on 4 vCPUs (AMD EPYC).", "HSE06 single point with band energies (4 atoms, 245 k-points, bands at 4 k-points): 14 s on 16 vCPUs (AMD EPYC).", "HSE06 single point, 3 runs (cell with vacuum): from 3.8 min (16 atoms, 12 k-points) to 9.3 min (28 atoms, 6 k-points) on 16 vCPUs (AMD EPYC), summing to 17 min.", "Together these used 7.8 vCPU-hours.", "These runs were for 4 cuts of its faces together."]}}